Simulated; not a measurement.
{"formula": "Cu5O4(PO4)2", "space_group": "P-1", "property": "electric field gradients and quadrupole couplings", "method": {"name": "r²SCAN", "program": "dft", "known_error": "In our tests on 74 crystals, none a known magnet or with a U, 83 quadrupole couplings lay typically 10% from the measured ones, but small ones can be far off, and in four salts with nearly degenerate d orbitals Fe's Mössbauer splittings were mostly 1.6 to 3 times too large."}, "notes": ["The gradients are for atoms at rest. Vzz is the tensor's principal value of largest size. A coupling is the size of eQVzz/h, for the isotope's tabulated quadrupole moment Q (Stone, IAEA, INDC(NDS)-0833, 2021). A site's number counts its element's sites in the structure's order.", "The gradients are those of the magnetic state, whose order, uneven filling of the orbitals or slight distortion can give a site a gradient or an asymmetry that the structure's symmetry forbids. Where it makes a site's atoms differ, the largest is given. An NQR line leaves out the hyperfine field of that order, which would split it.", "The remaining notes are on the crystal's structure and ground state.", "r²SCAN can choose the wrong magnetic order, or give one to a crystal that really has none."], "caution": "Some of these results are doubtful; see the notes after them.", "values": {"sites": {"Cu1": {"Vzz_1e21_V_per_m2": -13.6, "asymmetry": 0.34, "Vzz_axis": "at 84° to its shortest bond (to O)", "isotope": "63Cu", "quadrupole_coupling_size_MHz": 72.4, "highest_NQR_line_MHz": 36.9}, "Cu2": {"Vzz_1e21_V_per_m2": 0.67, "asymmetry": 0.89, "Vzz_axis": "at 83° to its shortest bond (to O)", "isotope": "63Cu", "quadrupole_coupling_size_MHz": 3.57, "highest_NQR_line_MHz": 2.01}, "Cu3": {"Vzz_1e21_V_per_m2": -9.24, "asymmetry": 0.33, "Vzz_axis": "at 90° to its shortest bond (to O)", "isotope": "63Cu", "quadrupole_coupling_size_MHz": 49.2, "highest_NQR_line_MHz": 25.0}, "Cu4": {"Vzz_1e21_V_per_m2": -14.9, "asymmetry": 0.21, "Vzz_axis": "at 88° to its shortest bond (to O)", "isotope": "63Cu", "quadrupole_coupling_size_MHz": 79.1, "highest_NQR_line_MHz": 39.8}, "P": {"Vzz_1e21_V_per_m2": 3.12, "asymmetry": 0.81}, "O1": {"Vzz_1e21_V_per_m2": -10.5, "asymmetry": 0.7, "isotope": "17O", "quadrupole_coupling_size_MHz": 6.48, "highest_NQR_line_MHz": 1.8}, "O2": {"Vzz_1e21_V_per_m2": -9.29, "asymmetry": 0.29, "isotope": "17O", "quadrupole_coupling_size_MHz": 5.75, "highest_NQR_line_MHz": 1.7}, "O3": {"Vzz_1e21_V_per_m2": -9.84, "asymmetry": 0.82, "isotope": "17O", "quadrupole_coupling_size_MHz": 6.09, "highest_NQR_line_MHz": 1.66}, "O4": {"Vzz_1e21_V_per_m2": -8.56, "asymmetry": 0.98, "isotope": "17O", "quadrupole_coupling_size_MHz": 5.3, "highest_NQR_line_MHz": 1.41}, "O5": {"Vzz_1e21_V_per_m2": 9.76, "asymmetry": 0.69, "isotope": "17O", "quadrupole_coupling_size_MHz": 6.04, "highest_NQR_line_MHz": 1.68}, "O6": {"Vzz_1e21_V_per_m2": 11.6, "asymmetry": 0.44, "isotope": "17O", "quadrupole_coupling_size_MHz": 7.18, "highest_NQR_line_MHz": 2.08}}}, "structure": {"cell": {"a": 4.506, "b": 5.835, "c": 8.141, "alpha": 75.49, "beta": 85.38, "gamma": 85.5}, "sites": [["Cu", "1a", 0, 0, 0], ["Cu", "1b", 0, 0, 0.5], ["Cu", "1c", 0, 0.5, 0], ["Cu", "2i", 0.0576, 0.5439, 0.3286], ["P", "2i", 0.4947, 0.1676, 0.2329], ["O", "2i", 0.1192, 0.2843, 0.8652], ["O", "2i", 0.1569, 0.3174, 0.5198], ["O", "2i", 0.3007, 0.41, 0.1778], ["O", "2i", 0.276, 0.9737, 0.3005], ["O", "2i", 0.2891, 0.7979, 0.6428], ["O", "2i", 0.3436, 0.8476, 0.9374]], "relaxed_in": "r²SCAN", "starting_structure": "a calculated one from the Alexandria database"}, "ground_state": {"method": "r²SCAN", "program": "dft", "energy_above_hull_meV_per_atom": 92, "magnetic_order": "antiferromagnetic"}, "notes_on_the_results": {"notes": ["By Löwdin's projections, Cu1's d orbitals hold 9.13 electrons, and dxy + dx²−y² − (dxz + dyz)/2 − dz² is −0.70, with z along the axis of Vzz; Cu3's d orbitals hold 9.27 electrons, and dxy + dx²−y² − (dxz + dyz)/2 − dz² is −0.55, with z along the axis of Vzz; Cu4's d orbitals hold 9.12 electrons, and dxy + dx²−y² − (dxz + dyz)/2 − dz² is −0.69, with z along the axis of Vzz. These counts move charge from anions to cations, so they compare only between sites with like neighbours, and to about 0.03 electron. A positive imbalance makes Vzz more positive, but uneven p orbitals, which aren't counted, often outweigh it.", "Where the asymmetry is near 1, Vzz's sign and axis say little.", "The remaining notes are on the crystal's structure and ground state.", "Without a U, the gap in r²SCAN of a compound with moments on an open d shell can be several times too narrow."]}, "run_times": {"this_property": ["r²SCAN single point with electric field gradients (38 atoms, 96 k-points, spin-polarised): 1.9 min on 16 vCPUs (Intel Xeon).", "r²SCAN single point (38 atoms, 96 k-points, spin-polarised): 1.9 min on 16 vCPUs (Intel Xeon).", "Together these used 61 vCPU-minutes."]}}